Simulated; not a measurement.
{"formula": "Ba4GaIr2O10", "space_group": "Cmc2_1", "property": "Mössbauer parameters", "of": {"nucleus": "193Ir"}, "method": {"name": "r²SCAN", "program": "dft", "known_error": "These runs use the DFT code's usual PAW data, as the ground state did."}, "notes": ["The hyperfine field rests on the calculated magnetic order, leaves out its orbital and dipolar parts, which can be as large, and isn't given as a value. It has hardly been tested at this nucleus, and may be several times off.", "Spin–orbit coupling is left out, which can move the gradients at and beside Ir. In our tests it moved some heavy elements' by next to nothing, and Bi's in Bi₂Se₃ by over half.", "The gradients are those of the magnetic state, whose order, uneven filling of the orbitals or slight distortion can give a site a gradient or an asymmetry that the structure's symmetry forbids.", "The gradient at Ir depends on how its open d shell is filled, which spin–orbit coupling, left out here, can change. In our tests on four salts of Fe with nearly degenerate d orbitals, the splittings were mostly 1.6 to 3 times too large.", "The remaining notes are on the crystal's structure and ground state.", "r²SCAN can choose the wrong magnetic order, or give one to a crystal that really has none."], "caution": "The crystal's structure or ground state is in some doubt; see the notes after the results.", "values": {"sites": {"Ir1": {"isomer_shift_mm_per_s": -0.26, "quadrupole_splitting_mm_per_s": 5.73, "Vzz_1e21_V_per_m2": 34.8, "asymmetry": 0.64, "Vzz_axis": "at 77° to its shortest bond (to O)", "contact_hyperfine_field_T": null}, "Ir2": {"isomer_shift_mm_per_s": -0.55, "quadrupole_splitting_mm_per_s": 5.3, "Vzz_1e21_V_per_m2": 32.0, "asymmetry": 0.68, "Vzz_axis": "at 58° to its shortest bond (to O)", "contact_hyperfine_field_T": null}}, "mean_isomer_shift_mm_per_s": -0.41}, "structure": {"cell": {"a": 5.746, "b": 13.438, "c": 13.054}, "sites": [["Ba", "4a", 0, 0.0061, 0], ["Ba", "4a", 0, 0.2126, 0.2379], ["Ba", "4a", 0, 0.2861, 0.521], ["Ba", "4a", 0, 0.4874, 0.7639], ["Ga", "4a", 0, 0.3904, 0.0348], ["Ir", "4a", 0, 0.1301, 0.7342], ["Ir", "4a", 0, 0.2447, 0.8844], ["O", "4a", 0, 0.0145, 0.2239], ["O", "4a", 0, 0.2064, 0.03], ["O", "4a", 0, 0.2863, 0.733], ["O", "4a", 0, 0.4739, 0.5468], ["O", "8b", 0.221, 0.354, 0.92], ["O", "8b", 0.2287, 0.1333, 0.8498], ["O", "8b", 0.2471, 0.1378, 0.6315]], "relaxed_in": "r²SCAN", "starting_structure": "a guess, made by putting other elements into another crystal's structure, and relaxing or resizing it with learned potentials"}, "ground_state": {"method": "r²SCAN", "program": "dft", "energy_above_hull_meV_per_atom": 13, "magnetic_order": "antiferromagnetic"}, "notes_on_the_results": {"notes": ["The parameters are for atoms at rest. Velocities are for the γ ray of 73 keV. The splitting has the sign of eQVzz, for the ground level's tabulated quadrupole moment Q of +751 mb (Stone, IAEA, INDC(NDS)-0833, 2021). A site's number counts its element's sites in the structure's order.", "At Ir1 the calculation gives a contact hyperfine field of size 21.6 T.", "At Ir2 the calculation gives a contact hyperfine field of size 1.8 T.", "By Löwdin's projections in the DFT code, Ir1's d orbitals hold 6.89 electrons, and dxy + dx²−y² − (dxz + dyz)/2 − dz² is +0.44, with z along the axis of Vzz; Ir2's d orbitals hold 7.04 electrons, and dxy + dx²−y² − (dxz + dyz)/2 − dz² is +0.51, with z along the axis of Vzz. These counts move charge from anions to cations, so they compare only between sites with like neighbours, and to about 0.03 electron. A positive imbalance makes Vzz more positive, but uneven p orbitals, which aren't counted, often outweigh it.", "The isomer shift is against Ir metal, from the density at the nucleus by a straight line that is fitted to the measured shifts of 7 sites. So few sites make the known error itself unsure, and five of them are complex ions, which we calculated in salts of our own choice.", "The remaining notes are on the crystal's structure and ground state.", "In r²SCAN, a gap as narrow as this crystal's is often half the real one, or less.", "We don't give the band gap with spin–orbit coupling, which is in doubt."]}, "run_times": {"this_property": ["r²SCAN single point with electric field gradients (68 atoms, 96 k-points, spin-polarised): 9.6 min on 16 vCPUs (Intel Xeon).", "r²SCAN single point (68 atoms, 96 k-points, spin-polarised): 16 min on 16 vCPUs (AMD EPYC).", "Together these used 6.8 vCPU-hours."]}}